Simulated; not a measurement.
{"formula": "CsRbCa2Bi2", "space_group": "P4mm", "property": "lattice thermal conductivity", "of": {"temperature_K": 600}, "method": {"name": "the phonons' Boltzmann equation with three-phonon, four-phonon and isotope scattering, and wave-like tunnelling between branches, on forces from r²SCAN+rVV10", "program": "The DFT code, phono3py 4.13 and FourPhonon 1.3, with our own scripts for the force constants", "known_error": "In our test of r²SCAN near 300 K on 7 crystals with such strongly damped phonons, it was typically a factor of 1.4 from the measured value, and mostly too low."}, "notes": ["Cs and Rb are ordered here on sites with like surroundings, over which a real sample may mix them at random. The conductivity is the ordered model's. Scattering by disorder is left out, so the disordered alloy's may be several times lower, above all where it mixes unlike masses.", "The conductivity is a mean over directions, for the perfect lattice as it is at 0 K, whether or not that survives to this temperature.", "The force constants were fitted to the forces in 156 randomly displaced supercells, with Born charges found by perturbation theory with r²SCAN.", "The strongest bonds set the cubic forces' share, which says little of a loosely held atom.", "The carriers' medians are weighted by the heat that each mode carries, and that of the free path needn't be the product of the other two. These medians follow whichever modes still carry the heat, so more scattering can raise them.", "The carriers' speed along a direction is only its part that way, and the figures that name no direction are of the mean.", "Branches are counted from the lowest at each wavevector.", "The phonons' mesh has 2,025 wavevectors, and a listed mode's share of the heat is that of all its equivalent wavevectors together. The modes nearest Γ also stand for the longer waves that the mesh misses, so their shares, and those of the lowest frequencies, depend on the mesh. The four-phonon rates are sampled at random, so the lifetime and share of a mode that is scattered mostly that way can be far off.", "Tunnelling between branches is in the conductivity, and is left out of the shares of the heat and of the medians.", "An element's sites are numbered in the order in which the structure lists them.", "Wavevectors q are in the reciprocal axes of the conventional cell.", "The vibrations are calculated without spin–orbit coupling, which can shift them with such heavy atoms.", "The remaining notes are on the crystal's structure and ground state.", "Without spin–orbit coupling, the gap in r²SCAN+rVV10 of a compound of Pb, Bi or Po can be far wider than the real one, as it is in PbTe and Bi₂Te₃.", "With spin–orbit coupling a gap in r²SCAN+rVV10 is usually too narrow, so it needn't be nearer the real one than the gap without."], "caution": "Some of these results are doubtful; see the notes after them.", "structure": {"cell": {"a": 5.454, "c": 8.739}, "sites": [["Cs", "1a", 0, 0, 0], ["Rb", "1b", 0.5, 0.5, 0.2725], ["Ca", "2c", 0.5, 0, 0.6345], ["Bi", "1a", 0, 0, 0.4396], ["Bi", "1b", 0.5, 0.5, 0.8306]], "relaxed_in": "r²SCAN+rVV10", "starting_structure": "a calculated one from the Open Quantum Materials Database"}, "values": {"conductivity_W_per_m_K": 0.65, "conductivity_by_axis_W_per_m_K": {"a": 0.81, "b": 0.81, "c": 0.33}, "isotopically_pure_conductivity_W_per_m_K": 0.66, "conductivity_in_100_nm_grains_W_per_m_K": 0.56, "conductivity_by_axis_within_one_100_nm_grain_W_per_m_K": {"a": 0.7, "b": 0.7, "c": 0.28}, "frequency_below_which_heat_is_carried_in_100_nm_grains_cm-1": {"50%": 34, "90%": 175}, "percent_of_heat_by_the_lowest_three_branches_in_100_nm_grains": 57, "lattice_thermal_diffusivity_mm2_per_s": 0.68, "isochoric_heat_capacity_MJ_per_m3_K": 0.95, "heat_carriers": {"median_free_path_nm": 7.6, "median_speed_km_per_s": 1.5, "median_lifetime_ps": 5.2, "percent_of_heat_capacity_that_carries_half_the_heat": 2.9}, "heat_carriers_along_the_best_direction": {"median_speed_km_per_s": 1.2, "median_lifetime_ps": 4.8, "percent_of_heat_capacity_that_carries_half_the_heat": 2.0}, "heat_carriers_along_the_worst_direction": {"median_speed_km_per_s": 0.92, "median_lifetime_ps": 7.5, "percent_of_heat_capacity_that_carries_half_the_heat": 0.71}, "frequency_below_which_heat_is_carried_cm-1": {"50%": 29, "90%": 171}, "percent_of_heat_by_frequency_cm-1": {"0 to 20": 32, "20 to 40": 29, "40 to 60": 8, "60 to 80": 4, "80 to 100": 0, "100 to 120": 0, "120 to 140": 1, "140 to 160": 7, "160 to 180": 12, "180 to 200": 5, "over 200": 2}, "percent_of_heat_by_branch": {"1": 20, "2": 24, "3": 19, "4": 2, "5": 1, "6": 1, "7 to 18": 34}, "modes_that_carry_the_most_heat": [{"branch": 3, "at": "q = (1/15, 0, 0)", "equivalent_wavevectors": 4, "frequency_cm-1": 12, "speed_km_per_s": 2.8, "lifetime_ps": 43, "percent_of_heat": 3.2}, {"branch": 2, "at": "q = (1/15, 1/15, 0)", "equivalent_wavevectors": 4, "frequency_cm-1": 11, "speed_km_per_s": 1.8, "lifetime_ps": 86, "percent_of_heat": 2.3}, {"branch": 2, "at": "q = (1/15, 1/15, 1/9)", "equivalent_wavevectors": 8, "frequency_cm-1": 11, "speed_km_per_s": 1.7, "lifetime_ps": 45, "percent_of_heat": 2.0}, {"branch": 3, "at": "q = (1/15, 0, 1/9)", "equivalent_wavevectors": 8, "frequency_cm-1": 14, "speed_km_per_s": 2.4, "lifetime_ps": 18, "percent_of_heat": 1.8}, {"branch": 2, "at": "q = (1/15, 0, 1/9)", "equivalent_wavevectors": 8, "frequency_cm-1": 9, "speed_km_per_s": 1.4, "lifetime_ps": 50, "percent_of_heat": 1.8}, {"branch": 2, "at": "q = (2/15, 1/15, 1/9)", "equivalent_wavevectors": 16, "frequency_cm-1": 17, "speed_km_per_s": 1.7, "lifetime_ps": 18, "percent_of_heat": 1.3}, {"branch": 3, "at": "q = (1/15, 1/15, 1/9)", "equivalent_wavevectors": 8, "frequency_cm-1": 18, "speed_km_per_s": 2.5, "lifetime_ps": 12, "percent_of_heat": 1.1}, {"branch": 1, "at": "q = (1/15, 0, 1/9)", "equivalent_wavevectors": 8, "frequency_cm-1": 9, "speed_km_per_s": 1.7, "lifetime_ps": 22, "percent_of_heat": 1.0}], "heat_capacity_weighted_anharmonic_linewidth_percent_of_frequency": 4.7, "that_linewidth_without_four_phonon_scattering_percent": 2.6, "cubic_forces_at_classical_thermal_displacements_percent_of_harmonic": 30, "four_phonon_percent_of_heat_carrying_phonons_scattering": 23, "tunnelling_percent_of_conductivity": 9}, "ground_state": {"method": "r²SCAN+rVV10", "program": "dft", "energy_above_hull_meV_per_atom": 3, "magnetic_order": "none"}, "notes_on_the_results": {"notes": ["The conductivity would be 45% higher without four-phonon scattering, and 2% lower in the relaxation-time approximation.", "Our own correction for the longest sound waves, which phono3py's mesh samples poorly, gives 6% of the conductivity.", "The grains' walls are taken to scatter every phonon. The conductivity in grains includes 0.06 W/(m K) of tunnelling, which was calculated again with the walls' scattering added to the modes' widths. The values by axis within one grain include tunnelling.", "Tunnelling isn't calculated again for the mean values without four-phonon scattering and with one isotope of each element, but is held at 0.06 W/(m K).", "By the fitted force constants, the lowest optical mode at Γ is 44 cm⁻¹, moving the atoms mostly perpendicular to c, with 51% of its kinetic energy on Cs, 28% on Bi (23% on Bi1) and 17% on Rb; and the lowest mode of the waves that double the cell, at Z, is 13 cm⁻¹, moving the atoms mostly perpendicular to c, with 69% of its kinetic energy on Bi (36% on Bi1 and 34% on Bi2), 15% on Cs and 13% on Ca. Under 40 cm⁻¹ the fit can be off by tens of cm⁻¹, and can hide a weak instability. A mode can be low because its atoms are heavy, so these shares needn't show which atom is held most loosely.", "At 600 K its phonons are strongly damped. Heat then also shifts their frequencies, which is left out, and can change the value by a third or more.", "A separate calculation of its harmonic spectrum, by frozen waves, found no imaginary mode at its own wavevectors."]}, "run_times": {"this_property": ["Drawing of randomly displaced supercells: 1 s on 4 vCPUs (AMD EPYC).", "r²SCAN+rVV10 single point, 102 runs: from 5 s (18 atoms, 18 k-points) to 42 s (30 atoms, 6 k-points) on 16 vCPUs, summing to 23 min.", "r²SCAN+rVV10 single point, 58 runs: from 15 s (18 atoms, 6 k-points) to 58 s (24 atoms, 6 k-points) on 4 vCPUs (Intel Xeon), summing to 30 min.", "r²SCAN DFPT permittivity and Born charges with their ground state (6 atoms, 75 k-points, further k-points of its own for the field's response): 59 s on 4 vCPUs (Intel Xeon).", "phono3py and FourPhonon, phonon Boltzmann transport with three-phonon scattering and randomly sampled four-phonon processes, after a fit of force constants to given forces (6 atoms, 2,025 three-phonon q-points): 4.0 min on 16 vCPUs (AMD EPYC).", "Together these used 9.2 vCPU-hours."]}}